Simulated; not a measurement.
{"formula": "Cu4ZrS4", "space_group": "I-42m", "property": "band gap under pressure", "method": {"name": "r²SCAN, from cells of slightly less and more volume with the shape and atoms relaxed, at 0 K", "program": "dft", "known_error": "In our tests of r²SCAN on nine mostly stiff crystals without moments, the gap's dE/d ln V was on average 1.0 eV from the measured one and its dE/dP 7 meV per GPa, though a soft crystal's error per GPa can be many times that."}, "notes": ["The remaining notes are on the crystal's structure and ground state.", "r²SCAN puts Cu's and Ag's filled d levels too high, so such a compound's gap is typically 0.6 to 1.1 eV too narrow, and can close."], "caution": "Some of these results are doubtful; see the notes after them.", "values": {"gap_slope_with_pressure_meV_per_GPa": -17.0, "gap_slope_with_log_volume_eV": 1.37, "least_direct_gap_slope_with_log_volume_eV": -0.8, "hydrostatic_bulk_modulus_GPa": 80.3}, "structure": {"cell": {"a": 5.545, "c": 10.742}, "sites": [["Cu", "4c", 0, 0.5, 0], ["Cu", "4e", 0, 0, 0.2608], ["Zr", "2a", 0, 0, 0], ["S", "8i", 0.2486, 0.2486, 0.3719]], "relaxed_in": "r²SCAN", "starting_structure": "a calculated one, made by putting other elements into a structure from the Materials Project or the Crystallography Open Database and relaxing it with the learned potential PET-OMat"}, "ground_state": {"method": "r²SCAN", "program": "dft", "energy_above_hull_meV_per_atom": 59, "band_gap_eV": 1.92, "magnetic_order": "none"}, "notes_on_the_results": {"notes": ["With 2% less and more volume (steps of 0.02 in ln V), and the shape and atoms relaxed, the pressure changes by +1.69 and −1.52 GPa, which is a bulk modulus of 80.3 GPa. Each 1% of volume changes a by 0.32% and c by 0.37%.", "The r²SCAN gap changes by −30 meV when squeezed and by +24 meV when stretched, so dE/d ln V is 1.37 eV and dE/dP is −17.0 meV per GPa.", "The least direct gap changes by +13 meV when squeezed and by −19 meV when stretched, so its dE/d ln V is −0.80 eV and its dE/dP is 9.9 meV per GPa.", "A slope of under 1 eV in the volume is within the method's error, so even its sign is unsure."]}, "run_times": {"this_property": ["r²SCAN relaxation in a fixed cell, 5 runs (9 atoms, 245 k-points): from 12 s (1 step) to 26 s (4 steps) on 4 vCPUs (AMD EPYC), summing to 95 s.", "r²SCAN single point with band energies, 3 runs (9 atoms, 75 k-points, bands at 43 k-points): 9 to 11 s each on 4 vCPUs (AMD EPYC), summing to 30 s.", "Together these used 8.3 vCPU-minutes."]}}